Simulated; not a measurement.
{"film": "amorphous In–Ga–Zn oxide (In:Ga:Zn = 1:1:4)", "defect": "one added H", "method": "Plane-wave PAW DFT in VASP 6.6.1, with the potentials In_d, Ga_d_GW, Zn, O and H, at 450 eV, in a periodic amorphous cell of about 72 metal atoms, made self-consistent at the one k-point (¼, ¼, ¼). Each run begins with a rough one in PBEsol, which in a charged cell gives a BRMIX warning, as it starts from neutral atoms. Every run is a single point at a structure that r²SCAN relaxed in our DFT code, in a cell that a learned potential had quenched. A defect's structure is a minimum from a search about one site. It needn't be the lowest there, nor its charge the stable one. The cell has one defect for about 100 O, and a uniform background cancels any charge. Its O are matched to the perfect film's by the least movement, which also names any vacant site, and a distance from the defect is from the nearest of that site and its H. r²SCAN and LAK are meta-GGAs, and HSE06 is a screened hybrid. A shift is a core electron's binding energy, as XPS sees it, less its element's mean in the perfect cell. An initial-state shift has no hole, and is that of the depth of r²SCAN's 1s level, for the metals too. A shift with the hole comes from the cost in total energy of taking an electron from one atom's O 1s, In 3d, Ga 2p or Zn 2p shell and out of the cell, while the valence electrons relax, without spin, and the atoms and the other core electrons are held. That cost less the 1s level's depth is set against its mean over eight O, or two atoms of that metal, drawn at random from the perfect cell, and the difference is added to the initial-state shift. A defect's cell is aligned with the perfect one on the levels of the half of the atoms that lie furthest from the defect. The atoms described are any hydroxyl's O, the nearest metal to any H on metal and, where electrons are trapped, the nearby metal or pair of metals whose spheres gain most s electrons in r²SCAN. Beside an H, those must also match the metals that hold the electrons in our DFT code. If that leaves no O or no metal, the most changed one is added, which is that within 4 Å whose 1s level the defect moves most, up or down. In, Ga and Zn count as bonded to O within 2.65, 2.35 and 2.5 Å, and to H within 2.45, 2.2 and 2.25, and H to O within 1.3.", "film's_making": "The film is modelled by 6 cubic, periodic and stoichiometric cells of 156 atoms, with no surface and no hydrogen of their own. A learned potential cooled each from a melt, at 10 K/ps from 1,900 to 700 K, at no pressure. 2 more of this film's cells were dropped for beginning to crystallise. r²SCAN relaxed the cells to zero pressure, though a cube keeps a shear stress of about 1 GPa, and aged them: it put a vacancy (neutral, and +2) or a proton at each O, or a hydride beside each metal atom, relaxed, undid that and relaxed again, and kept any form that was over 0.04 eV lower with no O–O or metal–metal bond. A wider search can still find lower ones. A sputtered or ALD film isn't made so, and its structure may differ.", "known_errors": "An initial-state shift can have the wrong sign beside a defect: in our first 450 or so defects, r²SCAN's hole added 0.4 to 1.0 eV at a hydroxyl, and took 0.3 to 1.0 eV from a metal with trapped electrons, 0.2 ± 0.1 from a hydride's metal and 0.1 ± 0.2 from an O beside a vacancy. Beside a charged defect that was alone, with no free carriers, the shifts would be roughly 0.2 eV higher for each positive charge and lower for each negative one, which can be 100% of them, and that isn't added. The few drawn atoms leave the zero of the shifts with a hole unsure by about 0.04 eV, or 8% of a shift of 0.5 eV. In five defects' cells, a cutoff of 600 eV or four k-points moved r²SCAN's shifts by at most 0.01 eV, or 2% of their mean size. Between gases, such shifts were within about 5% of those of PySCF with all electrons, though each metal had only two or three gases. No larger cell was tried, and no second code has repeated a film.", "lab_check": "Against hydroxyls' measured O 1s shifts in eight crystalline hydroxides and oxyhydroxides, r²SCAN's were 14% (0.16 eV) off on average, mostly too small, which passes our bar of 25%. LAK's and HSE06's were 12% off. In amorphous InGaZnO₄, ZnGa₂O₄ and ZnAl₂O₄, seven separations of O 1s from a metal's line, less the same in that metal's own oxide, were 92% (0.23 eV) off in r²SCAN, which misses that bar, though the sources themselves scatter by 0.1 to 0.3 eV. The shifts of metal–metal bonds in GaSe and InSe had the right sign and were 33% too small, but are too few for a test. No shift at a vacancy or a hydride was checked.", "series": "XPS shifts: added H atoms in amorphous In–Ga–Zn oxide (In:Ga:Zn = 1:1:4)", "cell": {"name": "cell 1, site 103", "atoms_with_no_defect": "In12 Ga12 Zn48 O84", "side_Å": 12.49, "film's_density_g/cm³": 5.7}, "charge": "−1", "hydrogen_is": "a hydroxyl", "atoms_within_4_Å_of_the_defect_or_described_below,_by_their_numbers_in_this_cell,_xyz_in_Å": "H 156: 0.00 0.00 0.00; O 123: -0.35 0.91 -0.11; O 91: 1.19 -1.97 -0.03; Zn 62: 0.30 1.65 -1.85; Zn 64: -1.04 -2.30 -0.79; In 11: 0.25 1.72 2.08; O 126: -2.49 -1.21 0.15; O 147: 0.20 -0.23 2.77; In 8: -2.62 0.94 -0.31; Zn 38: 1.92 -1.22 -1.73; O 139: -0.16 -1.65 -2.38; O 103: 2.08 0.76 -2.22; O 129: 2.39 1.62 1.89; O 81: -0.96 1.26 -3.26; O 102: -2.26 3.03 -0.33; Ga 12: -0.88 -0.51 -3.67; Zn 67: 3.15 -2.09 0.48; O 78: -2.53 0.77 2.76; Zn 31: 1.76 -1.08 3.36", "about_this_form": ["In r²SCAN this form's highest filled level lies over the conduction edge or within 0.3 eV of it, so in a larger cell the band may take its electrons.", "Its H is bonded as at charge +1, and metals nearby trap the two further electrons. Except in Ga-rich films with no In, such forms nearly always lie over their site's form at +1 in HSE06, even with the Fermi level at the conduction edge."], "atoms": [{"line": "O 1s of atom 123", "is": "a hydroxyl's O", "neighbours_(and_how_many_O_each_metal_has)": "Zn at 2.00 Å (4 O), In at 2.28 Å (5 O), In at 2.42 Å (3 O); H at 0.979 Å", "from_the_defect_Å": 0.98, "in_the_perfect_film": "Zn at 1.93 Å (4 O), In at 2.05 Å (4 O), In at 2.16 Å (5 O)", "moved_from_there_Å": 0.46, "initial-state_shift_in_r²SCAN_eV": 1.16, "of_which_the_change_from_the_perfect_film_eV": 0.82, "shift_with_the_hole_eV": {"r²SCAN": 1.61, "LAK": 1.74, "HSE06": 1.63}}, {"line": "In 3d of atom 11", "is": "a metal with a share of the trapped electrons", "neighbours": "O at 2.07, 2.15 and 2.42 Å; nearest metal Zn at 2.80 Å", "from_the_defect_Å": 2.72, "in_the_perfect_film": "O at 2.01, 2.05, 2.08 and 2.10 Å; nearest metal Zn at 3.08 Å", "moved_from_there_Å": 2.07, "s_electrons_gained_in_r²SCAN": 0.22, "initial-state_shift_in_r²SCAN_eV": 0.08, "of_which_the_change_from_the_perfect_film_eV": 0.12, "shift_with_the_hole_eV": {"r²SCAN": -0.5, "LAK": -0.52, "HSE06": -0.56}}], "other_atoms_within_4_Å": {"columns": "the atom (and its neighbours), its distance from the defect in Å, its initial-state shift in r²SCAN, and the change in that from the perfect film, in eV", "rows": ["O 91 (Zn4, was InZn3) 2.30 -0.58 -0.69", "Zn 62 (4 O) 2.49 0.29 0.28", "Zn 64 (5 O, was 4 O) 2.65 -0.05 0.05", "O 126 (InZn3) 2.77 -0.17 0.07", "O 147 (In2Zn) 2.79 -0.50 -0.08", "In 8 (5 O) 2.80 -0.08 0.27", "Zn 38 (5 O) 2.86 -0.06 -0.08", "O 139 (GaZn3) 2.90 -0.20 -0.07", "O 103 (Zn4) 3.14 0.14 -0.01", "O 129 (InGaZn) 3.45 -0.35 -0.18", "O 81 (GaZn2) 3.63 -0.17 0.03", "O 102 (In2Zn) 3.79 -0.13 0.30", "Ga 12 (4 O) 3.80 -0.16 0.00", "Zn 67 (4 O, was 5 O) 3.81 0.15 -0.01", "O 78 (InGaZn) 3.83 -0.35 0.08", "Zn 31 (4 O) 3.94 -0.01 0.04"]}, "initial-state_shifts_in_r²SCAN_of_the_cell's_83_O_other_than_a_hydroxyl's": {"mean_change_from_the_perfect_film_of_the_9_within_4_Å_eV": -0.06, "greatest_eV": {"here": 0.79, "at_the_same_sites_in_the_perfect_film": 0.8}, "number_over_+0.8_eV": {"here": 0, "at_the_same_sites_in_the_perfect_film": 1}}, "rough_addition_to_the_shifts_beside_the_defect_if_it_were_alone,_with_no_background_or_free_carriers,_as_a_point_charge_in_the_film's_calculated_static_permittivity_eV": -0.22, "mean_seconds_for_one_hole_on_16_vCPUs,_with_the_last_two_starting_from_r²SCAN's_orbitals": {"the start in PBEsol": 197, "r²SCAN": 354, "LAK": 475, "HSE06": 2396}, "run_times": ["r²SCAN ground state, with core levels and field gradients, in VASP, 2 runs (156 to 157 atoms): 601 to 739 s each on 16 vCPUs (AMD EPYC, Intel Xeon).", "single points with a core hole in r²SCAN, then LAK, then HSE06, in VASP, 2 runs (157 atoms): 3,284 to 3,564 s each on 16 vCPUs (Intel Xeon).", "LAK ground state, with core levels and field gradients, in VASP (157 atoms): 831 s on 16 vCPUs (AMD EPYC).", "HSE06 ground state, with core levels and field gradients, in VASP (157 atoms): 2,549 s on 16 vCPUs (Intel Xeon)."]}